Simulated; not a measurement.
{"material": "amorphous SiO₂/largely crystalline HfO₂ with an oxide layer of Ba, at 3.6×10¹⁴ cations/cm²", "family": "thinner and thicker dipole layers between amorphous silica and largely crystalline hafnia", "design": {"dopant": "Ba", "codopant": null, "share": 50, "cations": 4}, "added_cations_1e14_per_cm2": {"Ba": 3.63}, "method": "Learned potentials made this structure. NEP89 quenched the two films, and PET-MAD relaxed them, and then, with every mass set to 25 u, melted the middle of the stack at 5000 K, held it at 3200 K for 4.5 ps, cooled it to 1400 K in 9 ps and then to 100 K, and relaxed it. r²SCAN at 500 eV (PAW, Γ point, dipole correction) then relaxed it for up to 12 steps, towards 0.12 eV/Å. Atoms tagged 0 stayed where the potentials put them, and those tagged 2 moved as one body. The undoped stacks' and crystalline oxides' values were calculated beforehand in the DFT code, with the same PAW files. A threshold shift is the vacuum step of a blank, which is the same stack with a layer of HfO₂, less this stack's. The blank's layer has as many cations as this one. What HSE06 adds to the blank is taken from a blank with eight. No cell was tested for whether bonds still join the silica to the hafnia.", "check_against_measurements": "At this dose the method failed its check. With La, Al and Y, mean shifts from the blank were 0.165 V off, where predicting no shift gives 0.166, though the three came out in the measured order. From the stack with no layer, which wasn't the check's zero, they were 0.05 V off. The measured values were interpolated or scaled from other doses, and the other elements and quantities are unchecked at this one. No measured shift was compared for Ba.", "limits": "There is no silicon channel, gate metal or fixed charge, and the layer was put at the interface by hand. The potentials have no explicit long-range electrostatics. PET-MAD's energies favour large dipoles more than r²SCAN's do, so it probably exaggerates differences between layers. The slab's free faces can set its gap. The melt's height is fixed by an assumed volume for each oxide, which the added thickness mostly repeats.", "note": "This is one small glass. Its step scatters from glass to glass by 0.6 to 1.2 V, depending on the layer, so only the mean of many is a prediction. A state's shares are as the DFT code divides it among the atoms, and another division would give other shares.", "zero_of_the_shifts": "The blank only adds HfO₂ to HfO₂, which should shift nothing, yet its vacuum step lies 0.21 ± 0.05 V from that of the stack with no layer, for an unknown cause. So the zero of these shifts is unsure by about that much, and those from the blank were mostly more negative than the measured ones.", "threshold_shift_of_all_cells_V": {"mean": -0.871, "standard_error": 0.087, "cells": 127, "mean_from_the_stack_with_no_layer": -0.658}, "r2SCAN": {"vacuum_step_hafnia_less_silica_eV": -1.005, "slab_gap_eV": 3.995, "highest_filled_state_shares": {"O": 0.9, "Si": 0.04, "Hf": 0.0, "Ba": 0.05}, "lowest_empty_state_shares": {"O": 0.48, "Si": 0.01, "Hf": 0.51, "Ba": 0.01}, "threshold_shift_V": -0.837, "largest_force_left_eV_per_angstrom": 0.201, "dopants": {"Ba": {"effective_coordination_number": 4.76, "oxygen_bond_angstrom": 2.652, "share_of_its_oxygens_on_Si": 0.71, "share_of_its_oxygens_on_Hf": 0.47}}, "Si_O_Si_bridges": 42, "oxygens_on_one_Si": 12, "O_O_bonds": 0}, "structure_from_the_learned_potentials": {"cell_angstrom": [10.5, 10.5, 28.0], "elements": "O Si O Si O O O Si Si Si Si O O O O O O O Si O O O O O O O O Si Si O O O Si Si Si Si O O O O O Si O Si Si O O Si O O O Si Si Si O O Si O O O O O O O O O O Si Si O O Si O O O Hf Hf O O O O Hf Hf O O Hf O O O Hf Hf O Hf O O O O O O Hf Hf Hf O Hf Hf O O O O O O O O O Hf Hf Hf O O O O Hf Hf O O O Hf O O Hf O Hf Hf O Hf O O O O Hf O O O O Ba O Ba O O O Ba Ba", "tags": "00011100100010000111001100100010110000110000111000011111110011111011111012211122112222122111112111222211121111111112222122222211112121212212222211111111", "positions_angstrom": [[5.39, 8.342, 5.689], [2.246, 3.444, 5.773], [2.34, 6.485, 7.757], [2.098, 8.773, 11.506], [6.998, 1.337, 12.26], [10.004, 8.194, 15.269], [1.194, 2.421, 5.056], [0.856, 8.887, 6.272], [6.271, 1.242, 10.794], [4.861, 2.137, 6.388], [2.404, 6.354, 6.128], [0.125, 1.775, 7.381], [9.752, 9.995, 10.219], [1.341, 10.381, 5.834], [5.27, 7.155, 8.005], [6.27, 3.005, 6.4], [5.158, 4.375, 8.248], [1.563, 5.042, 10.974], [2.896, 4.268, 11.422], [4.615, 3.674, 14.21], [3.773, 2.955, 5.481], [7.704, 4.504, 8.283], [10.128, 1.717, 11.696], [3.2, 1.683, 14.703], [3.962, 6.274, 5.759], [1.108, 8.76, 7.869], [2.368, 8.071, 10.037], [6.443, 4.4, 7.252], [5.823, 9.786, 6.303], [7.312, 9.922, 5.714], [7.3, 0.439, 9.893], [1.628, 7.661, 5.533], [5.192, 5.062, 13.405], [6.938, 0.078, 13.332], [0.986, 2.712, 8.361], [5.941, 8.342, 8.86], [6.418, 5.698, 6.26], [5.719, 9.681, 7.932], [3.437, 3.531, 10.069], [1.524, 10.263, 11.319], [4.353, 1.982, 7.939], [0.433, 1.247, 5.877], [5.031, 0.62, 5.829], [8.786, 10.09, 6.267], [0.384, 0.761, 10.714], [5.252, 8.3, 10.316], [1.25, 7.881, 12.503], [1.553, 7.498, 8.771], [9.752, 8.802, 6.004], [9.444, 0.815, 5.415], [1.853, 4.984, 5.438], [2.994, 3.159, 14.116], [0.177, 5.132, 10.067], [4.936, 9.352, 11.527], [3.572, 8.919, 12.21], [2.503, 3.193, 12.577], [8.646, 9.041, 15.104], [5.851, 2.654, 10.128], [0.121, 3.906, 9.008], [8.699, 10.322, 7.882], [7.573, 8.398, 9.292], [6.137, 9.335, 12.614], [6.204, 0.704, 14.605], [0.294, 6.625, 9.354], [1.238, 1.611, 9.559], [2.088, 3.343, 7.372], [9.384, 5.185, 11.008], [8.39, 9.893, 9.359], [4.63, 3.086, 9.088], [8.371, 9.83, 13.646], [4.978, 6.312, 14.416], [5.295, 6.881, 6.403], [7.592, 7.734, 15.129], [7.727, 0.537, 22.94], [7.399, 9.287, 21.127], [4.39, 5.793, 18.849], [7.069, 0.067, 17.561], [6.446, 8.742, 17.476], [10.168, 0.542, 22.89], [4.87, 9.294, 20.931], [5.67, 5.84, 17.27], [1.837, 3.819, 17.069], [1.036, 4.037, 21.416], [2.476, 4.036, 22.942], [4.917, 7.542, 22.889], [8.872, 5.788, 22.516], [8.721, 3.744, 18.702], [7.727, 4.037, 22.944], [2.149, 2.287, 21.128], [10.022, 2.161, 18.79], [5.733, 7.426, 16.047], [4.923, 0.392, 17.045], [4.943, 1.843, 15.705], [8.972, 0.329, 18.51], [2.477, 0.536, 22.942], [0.792, 3.955, 19.219], [6.456, 2.419, 17.077], [0.851, 0.63, 19.376], [7.399, 2.289, 21.129], [3.621, 5.787, 22.517], [3.622, 9.286, 22.516], [6.286, 4.039, 21.417], [0.462, 2.399, 17.103], [7.179, 4.34, 17.576], [0.078, 9.462, 18.714], [2.149, 9.287, 21.128], [2.762, 5.314, 18.027], [0.372, 7.487, 19.236], [7.879, 4.622, 15.725], [0.307, 5.469, 16.845], [2.129, 4.143, 15.064], [5.725, 4.061, 19.205], [6.31, 0.732, 19.314], [6.638, 4.837, 12.801], [4.75, 1.932, 18.812], [1.036, 0.538, 21.416], [8.873, 2.288, 22.518], [10.168, 4.043, 22.886], [10.122, 2.294, 20.932], [4.04, 8.387, 16.119], [7.727, 7.537, 22.941], [1.037, 7.538, 21.414], [8.872, 9.287, 22.516], [2.476, 7.536, 22.94], [10.121, 9.297, 20.93], [10.12, 5.796, 20.931], [3.605, 9.366, 17.938], [1.664, 9.264, 17.559], [8.435, 10.204, 16.144], [9.183, 6.146, 15.71], [2.149, 5.786, 21.127], [10.085, 5.646, 18.774], [6.286, 7.538, 21.416], [3.501, 0.509, 19.125], [6.286, 0.537, 21.415], [4.122, 7.712, 18.916], [7.399, 5.787, 21.13], [10.168, 7.542, 22.887], [8.417, 6.167, 17.835], [3.622, 2.286, 22.518], [4.871, 2.293, 20.933], [4.917, 4.042, 22.889], [4.918, 0.539, 22.888], [4.87, 5.796, 20.932], [6.867, 5.421, 10.298], [4.904, 0.368, 10.936], [9.377, 7.515, 12.226], [4.074, 5.189, 12.114], [3.695, 2.829, 17.218], [9.928, 5.731, 14.003], [2.058, 7.115, 14.853], [9.058, 3.457, 13.143]]}, "structure_after_r2SCAN": {"cell_angstrom": [10.5, 10.5, 28.0], "elements": "O Si O Si O O O Si Si Si Si O O O O O O O Si O O O O O O O O Si Si O O O Si Si Si Si O O O O O Si O Si Si O O Si O O O Si Si Si O O Si O O O O O O O O O O Si Si O O Si O O O Hf Hf O O O O Hf Hf O O Hf O O O Hf Hf O Hf O O O O O O Hf Hf Hf O Hf Hf O O O O O O O O O Hf Hf Hf O O O O Hf Hf O O O Hf O O Hf O Hf Hf O Hf O O O O Hf O O O O Ba O Ba O O O Ba Ba", "tags": "00011100100010000111001100100010110000110000111000011111110011111011111012211122112222122111112111222211121111111112222122222211112121212212222211111111", "positions_angstrom": [[5.39, 8.342, 5.689], [2.246, 3.444, 5.773], [2.34, 6.485, 7.757], [2.093, 8.73, 11.492], [6.837, 1.295, 12.392], [9.886, 7.959, 14.942], [1.194, 2.421, 5.056], [0.856, 8.887, 6.272], [6.235, 1.192, 10.848], [4.861, 2.137, 6.388], [2.404, 6.354, 6.128], [0.125, 1.775, 7.381], [9.799, 9.925, 10.175], [1.341, 10.381, 5.834], [5.27, 7.155, 8.005], [6.27, 3.005, 6.4], [5.158, 4.375, 8.248], [1.521, 5.139, 10.863], [2.808, 4.302, 11.292], [4.348, 3.689, 14.117], [3.773, 2.955, 5.481], [7.704, 4.504, 8.283], [10.084, 1.609, 11.65], [2.966, 1.633, 14.443], [3.962, 6.274, 5.759], [1.108, 8.76, 7.869], [2.396, 8.039, 10.023], [6.443, 4.4, 7.252], [5.823, 9.786, 6.303], [7.312, 9.922, 5.714], [7.359, 0.432, 10.012], [1.628, 7.661, 5.533], [5.031, 5.033, 13.314], [6.84, 0.052, 13.492], [0.986, 2.712, 8.361], [5.941, 8.342, 8.86], [6.418, 5.698, 6.26], [5.719, 9.681, 7.932], [3.385, 3.548, 9.973], [1.571, 10.237, 11.281], [4.353, 1.982, 7.939], [0.433, 1.247, 5.877], [5.031, 0.62, 5.829], [8.786, 10.09, 6.267], [0.408, 0.704, 10.676], [5.304, 8.258, 10.348], [1.194, 7.842, 12.438], [1.553, 7.498, 8.771], [9.752, 8.802, 6.004], [9.444, 0.815, 5.415], [1.853, 4.984, 5.438], [2.743, 3.134, 13.924], [0.114, 5.179, 10.004], [4.93, 9.284, 11.568], [3.56, 8.841, 12.22], [2.352, 3.186, 12.37], [8.593, 8.864, 15.166], [5.804, 2.598, 10.159], [0.121, 3.906, 9.008], [8.699, 10.322, 7.882], [7.574, 8.409, 9.282], [6.084, 9.309, 12.725], [6.187, 0.605, 14.856], [0.239, 6.666, 9.286], [1.245, 1.6, 9.547], [2.088, 3.343, 7.372], [9.32, 5.215, 10.932], [8.406, 9.887, 9.363], [4.627, 3.082, 9.082], [8.291, 9.917, 13.904], [4.862, 6.317, 14.275], [5.295, 6.881, 6.403], [7.422, 7.686, 15.05], [7.246, 0.557, 22.697], [6.918, 9.307, 20.884], [4.004, 5.801, 18.595], [6.745, 0.22, 17.318], [6.165, 8.876, 17.201], [9.687, 0.562, 22.646], [4.389, 9.314, 20.688], [5.359, 5.877, 17.085], [1.442, 3.827, 16.849], [0.556, 4.057, 21.173], [1.995, 4.056, 22.699], [4.436, 7.562, 22.646], [8.392, 5.807, 22.273], [8.347, 3.849, 18.561], [7.246, 4.057, 22.702], [1.669, 2.307, 20.885], [9.647, 2.233, 18.579], [5.467, 7.494, 15.917], [4.46, 0.408, 16.856], [4.586, 1.854, 15.573], [8.41, 0.668, 18.366], [1.996, 0.556, 22.699], [0.447, 4.009, 18.977], [6.095, 2.412, 16.937], [0.34, 0.61, 19.1], [6.918, 2.309, 20.886], [3.14, 5.807, 22.274], [3.141, 9.306, 22.273], [5.806, 4.059, 21.174], [0.063, 2.422, 16.844], [6.818, 4.357, 17.4], [-0.44, 9.489, 18.291], [1.668, 9.307, 20.884], [2.409, 5.406, 17.663], [-0.123, 7.553, 18.945], [7.597, 4.436, 15.562], [-0.055, 5.398, 16.622], [1.802, 4.066, 14.842], [5.302, 4.073, 18.98], [5.826, 0.674, 19.042], [6.465, 4.702, 12.727], [4.31, 1.931, 18.612], [0.555, 0.557, 21.174], [8.392, 2.308, 22.274], [9.687, 4.063, 22.643], [9.641, 2.314, 20.689], [3.739, 8.393, 15.96], [7.247, 7.557, 22.698], [0.556, 7.558, 21.171], [8.391, 9.307, 22.273], [1.996, 7.556, 22.697], [9.64, 9.316, 20.687], [9.64, 5.816, 20.688], [3.215, 9.394, 17.765], [1.286, 9.243, 17.354], [8.678, 9.644, 16.569], [8.853, 5.983, 15.459], [1.668, 5.806, 20.884], [9.678, 5.682, 18.543], [5.806, 7.557, 21.173], [3.012, 0.56, 18.908], [5.805, 0.557, 21.172], [3.858, 7.726, 18.679], [6.919, 5.806, 20.887], [9.687, 7.562, 22.644], [8.046, 6.181, 17.545], [3.141, 2.306, 22.275], [4.391, 2.313, 20.69], [4.436, 4.061, 22.646], [4.437, 0.559, 22.645], [4.39, 5.816, 20.689], [6.833, 5.436, 10.297], [4.896, 0.282, 10.94], [9.324, 7.545, 12.183], [3.962, 5.205, 12.011], [3.333, 2.852, 16.985], [9.639, 5.567, 13.785], [1.852, 7.021, 14.831], [8.917, 3.319, 13.012]]}, "run_times": ["melt and quench of 2 cells with the learned potential PET-MAD, 64 runs (152 atoms): 2,449 to 5,325 s each on 4 vCPUs (AMD EPYC, Intel Xeon).", "r²SCAN relaxation, 127 runs (152 atoms): 85 to 1,193 s each on 16 vCPUs (AMD EPYC, Intel Xeon).", "HSE06 single point, 4 runs (152 atoms): 328 to 542 s each on 16 vCPUs (AMD EPYC)."]}